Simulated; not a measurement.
{"series": "Pt on Al's site in AlN, at each charge, as a scatterer of heat", "what_changes": "the charge", "about": "These values are gathered from the members' own records, and the series may have further members that aren't given here. A pair of members is compared in the methods that have both. The methods disagree on it if two put it in opposite orders, each by more than any stated margin, and it's otherwise too close to tell if one is within that margin. Signs are counted likewise. A percentage is null where the mean size is within the margin. Agreement between methods doesn't show that they're right.", "quantities": [{"quantity": "the thermal resistivity that 1e20 defects per cm³ add at 300 K, in m K/kW", "methods_and_checks": ["Each value is from VASP's force constants in that method, our T-matrix for one defect, and phono3py's Boltzmann equation, with our own sum over the three lowest branches. HSE06 and PBEsol take part of their force constants from r²SCAN, so the three aren't independent. Scattering by free carriers is left out, and for dopants that give them the measured added resistivity is typically four times r²SCAN's. For other impurities r²SCAN's is typically off by a factor of 1.6, either way. Both missed our pass mark of 1.5. Defects nearly always lower the conductivity, so the tally of signs says little here."], "members": [{"member": "a charge of +1", "r²SCAN": 6.48, "HSE06": 6.74, "PBEsol": 7.19}, {"member": "a charge of 0", "r²SCAN": 5.3, "HSE06": 5.31, "PBEsol": 5.57}, {"member": "a charge of −3", "note": "In r²SCAN the guest has moved 0.6 Å off the site of the Al that it replaces, so it isn't a plain substitution.", "r²SCAN": 10.1, "HSE06": 9.9, "PBEsol": 10.9}], "agreement": {"all methods": {"on_each_member's_sign": {"agree": 3, "disagree": 0}, "on_each_pair's_order": {"agree": 3, "disagree": 0}}, "HSE06 against r²SCAN": {"on_each_member's_sign": {"agree": 3, "disagree": 0}, "on_each_pair's_order": {"agree": 3, "disagree": 0}, "mean_difference": 0.0233, "mean_absolute_difference_as_percent_of_the_mean_size": 2.1, "mean_absolute_difference_in_changes_between_members_as_percent_of_their_mean_size": 9.6}, "PBEsol against r²SCAN": {"on_each_member's_sign": {"agree": 3, "disagree": 0}, "on_each_pair's_order": {"agree": 3, "disagree": 0}, "mean_difference": 0.593, "mean_absolute_difference_as_percent_of_the_mean_size": 8.1, "mean_absolute_difference_in_changes_between_members_as_percent_of_their_mean_size": 11.0}}}, {"quantity": "the fall in the conductivity, as a mean over directions, at 300 K with 1e20 defects per cm³, in per cent", "methods_and_checks": ["Each value is from VASP's force constants in that method, our T-matrix for one defect, and phono3py's Boltzmann equation, with our own sum over the three lowest branches. HSE06 and PBEsol take part of their force constants from r²SCAN, so the three aren't independent. Scattering by free carriers is left out, and for dopants that give them the measured added resistivity is typically four times r²SCAN's. For other impurities r²SCAN's is typically off by a factor of 1.6, either way. Both missed our pass mark of 1.5. Defects nearly always lower the conductivity, so the tally of signs says little here."], "members": [{"member": "a charge of +1", "r²SCAN": 68.7, "HSE06": 69.3, "PBEsol": 68.9}, {"member": "a charge of 0", "r²SCAN": 64.2, "HSE06": 64.0, "PBEsol": 63.2}, {"member": "a charge of −3", "note": "In r²SCAN the guest has moved 0.6 Å off the site of the Al that it replaces, so it isn't a plain substitution.", "r²SCAN": 77.4, "HSE06": 76.8, "PBEsol": 77.1}], "agreement": {"margin": 1.0, "all methods": {"on_each_member's_sign": {"agree": 3, "disagree": 0}, "on_each_pair's_order": {"agree": 3, "disagree": 0}}, "HSE06 against r²SCAN": {"on_each_member's_sign": {"agree": 3, "disagree": 0}, "on_each_pair's_order": {"agree": 3, "disagree": 0}, "mean_difference": -0.0667, "mean_absolute_difference_as_percent_of_the_mean_size": 0.7, "mean_absolute_difference_in_changes_between_members_as_percent_of_their_mean_size": 9.1}, "PBEsol against r²SCAN": {"on_each_member's_sign": {"agree": 3, "disagree": 0}, "on_each_pair's_order": {"agree": 3, "disagree": 0}, "mean_difference": -0.367, "mean_absolute_difference_as_percent_of_the_mean_size": 0.7, "mean_absolute_difference_in_changes_between_members_as_percent_of_their_mean_size": 9.1}}}, {"quantity": "the guest's mean stiffness against being moved alone, as a change in per cent from that of the atom that it replaces", "methods_and_checks": ["Each value is from VASP's force constants in that method, our T-matrix for one defect, and phono3py's Boltzmann equation, with our own sum over the three lowest branches. HSE06 and PBEsol take part of their force constants from r²SCAN, so the three aren't independent. Scattering by free carriers is left out, and for dopants that give them the measured added resistivity is typically four times r²SCAN's. For other impurities r²SCAN's is typically off by a factor of 1.6, either way. Both missed our pass mark of 1.5."], "members": [{"member": "a charge of +1", "r²SCAN": -39.0, "HSE06": -31.0, "PBEsol": -32.0}, {"member": "a charge of 0", "r²SCAN": -51.0, "HSE06": -46.0, "PBEsol": -53.0}, {"member": "a charge of −3", "note": "In r²SCAN the guest has moved 0.6 Å off the site of the Al that it replaces, so it isn't a plain substitution.", "r²SCAN": -48.0, "HSE06": -50.0, "PBEsol": -51.0}], "agreement": {"margin": 2.0, "all methods": {"on_each_member's_sign": {"agree": 3, "disagree": 0}, "on_each_pair's_order": {"agree": 2, "disagree": 1}}, "HSE06 against r²SCAN": {"on_each_member's_sign": {"agree": 3, "disagree": 0}, "on_each_pair's_order": {"agree": 2, "disagree": 1}, "mean_difference": 3.67, "mean_absolute_difference_as_percent_of_the_mean_size": 10.9, "mean_absolute_difference_in_changes_between_members_as_percent_of_their_mean_size": 83.3}, "PBEsol against r²SCAN": {"on_each_member's_sign": {"agree": 3, "disagree": 0}, "on_each_pair's_order": {"agree": 2, "disagree": 0, "too_close_to_tell": 1}, "mean_difference": 0.667, "mean_absolute_difference_as_percent_of_the_mean_size": 8.7, "mean_absolute_difference_in_changes_between_members_as_percent_of_their_mean_size": 83.3}}}]}